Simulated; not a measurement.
{"formula": "RuMo2Se4", "space_group": "P1", "property": "refractive index and optical absorption", "method": {"name": "r²SCAN by independent particles, moved to HSE06's gap, without excitons, local fields, phonons or spin–orbit coupling", "program": "dft", "known_error": "In our tests on 54 crystals with direct gaps over 1.2 eV, it missed the refractive index measured below the gap by 3% on average, while Abbe numbers were about a quarter too high, and absorption near the edge was often only half the measured."}, "notes": ["The onsets share the error of HSE06's gap. In our tests on 13 compounds of Ru, Rh or Os without moments, to which it gave under 2.3 eV, HSE06's gap was always wider than the measured one, by 0.35 eV on average.", "Coordinates of k are in the reciprocal axes of the conventional cell."], "caution": "Some of these results are doubtful; see the notes after them.", "structure": {"cell": {"a": 6.715, "b": 6.74, "c": 6.759, "alpha": 92.69, "beta": 92.99, "gamma": 94.24}, "sites": [["Ru", "1a", 0, 0, 0], ["Ru", "1a", 0.1327, 0.6846, 0.1714], ["Mo", "1a", 0.0915, 0.4758, 0.8183], ["Mo", "1a", 0.311, 0.8234, 0.86], ["Mo", "1a", 0.7847, 0.6461, 0.9538], ["Mo", "1a", 0.9621, 0.7852, 0.6476], ["Se", "1a", 0.1689, 0.1145, 0.6914], ["Se", "1a", 0.2805, 0.614, 0.5294], ["Se", "1a", 0.3225, 0.0128, 0.192], ["Se", "1a", 0.416, 0.505, 0.0337], ["Se", "1a", 0.6778, 0.9673, 0.7846], ["Se", "1a", 0.7574, 0.4507, 0.624], ["Se", "1a", 0.8283, 0.8508, 0.2804], ["Se", "1a", 0.9194, 0.3575, 0.1418]], "relaxed_in": "r²SCAN", "starting_structure": "a calculated one from the Alexandria database"}, "values": {"refractive_index_at_long_wavelengths": 3.95, "electronic_permittivity": 15.6, "refractive_index_at_589_nm": 3.79, "refractive_index_at_589_nm_by_polarisation": {"at 38° from b": 3.68, "at 28° from a": 3.82, "at 52° from c": 3.91}, "birefringence_at_long_wavelengths": 0.274, "birefringence_at_589_nm": 0.227, "abbe_number": null, "onset_of_direct_absorption_at_1_per_μm_eV": 1.11, "onset_above_band_gap_eV": 0.01, "onset_of_direct_absorption_at_10_per_μm_eV": 1.39, "direct_absorption_at_589_nm_per_μm": 25, "efficiency_of_an_ideal_solar_cell_0.5_μm_thick_by_direct_absorption_percent": 32.4}, "ground_state": {"method": "r²SCAN", "program": "dft", "energy_above_hull_meV_per_atom": 48, "magnetic_order": "none"}, "notes_on_the_results": {"notes": ["Every transition is moved up by 0.46 eV, which makes the least direct gap 1.11 eV, as in HSE06. That is also its band gap, to within 0.02 eV.", "The transition across r²SCAN's least direct gap, at a point near k = (0.21, 0.07, 0.14), is weak: its Kane energy 2|p|²/m is 0.15 eV, as a mean over polarisations. The first transition at that point whose mean Kane energy is 1 eV or more lies 2.49 eV higher.", "The polarisations' onsets lie close together: their spread, from where one reaches 1 per μm to where all do, is 0.07 eV.", "Up to 8 eV, the mean ε₂, smoothed by 0.1 eV, has peaks of 11 at 1.9 eV and 17 at 4.0 eV.", "Light of 589 nm lies above the direct gap, so the index there is the real part of a complex one, which we haven't tested and which can change fast with the wavelength. The mean index doesn't rise from 656 nm to 486, where it is 4.06 and 4.05, so it has no Abbe number.", "Sunlight (AM1.5G) offers 44.3 mA/cm² above the band gap of 1.10 eV, of which a film 500 nm thick on a mirror, with no reflection at its front, absorbs 43.8. With only the radiative loss of a perfect absorber with that gap, a film's efficiency would be 32.4%.", "Spin–orbit coupling, which is left out, narrows the band gap by 0.06 eV, and may move the onsets by as much.", "The remaining notes are on the crystal's structure and ground state.", "The crystal lies 48 meV per atom above another structure of this formula, one from the Materials Project in space group P-1.", "At its size, the gap in r²SCAN is typically 20 to 40% too narrow, by our tests, and can be under half the real one."]}, "run_times": {"this_property": ["HSE06 single point with band energies (14 atoms, 48 k-points, bands at 7 k-points): 35 s on 16 vCPUs (AMD EPYC).", "HSE06 single point (14 atoms, 48 k-points): 35 s on 16 vCPUs (AMD EPYC).", "r²SCAN single point with independent-particle optics (14 atoms, 120 k-points, 60-point k-mesh for the optics, 196 bands, k·p interpolation between the k-points): 51 s on 16 vCPUs (AMD EPYC).", "r²SCAN single point with independent-particle optics (14 atoms, 120 k-points, 1 k-point for the optics, 51 empty bands): 65 s on 16 vCPUs (Intel Xeon).", "Together these used 50 vCPU-minutes."]}}